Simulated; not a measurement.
{"formula": "KY(TeO3)2", "space_group": "Pnma", "property": "relaxed structure and ground state", "method": {"name": "PBE", "program": "VASP 6.6.1", "in_general": "The crystal is relaxed with density functional theory in VASP, a plane-wave PAW code, using PBE, a GGA functional, with spin. DFT starts from a learned potential's guess (PET-MAD or PET-OMat) where that lies near the starting structure, and from the starting structure too where the guess goes far. A few collinear magnetic orders are tried wherever a moment survives, and the relaxation keeps the starting symmetry unless such an order lowers it. All this is at 0 K, for perfectly ordered crystals, without zero-point energy, spin–orbit coupling, a Hubbard U or long-range dispersion forces. VASP gives the energies, forces and stresses, and our own optimiser moves the atoms and the cell, with the stress corrected for the finite cutoff."}, "structure": {"cell": {"a": 13.822, "b": 6.059, "c": 8.956}, "sites": [["K", "4c", 0.1207, 0.25, -0.0056], ["Y", "4c", 0.4024, 0.25, 0.7936], ["Te", "4c", 0.1993, 0.25, 0.5042], ["Te", "4c", 0.4245, 0.25, 0.2165], ["O", "4c", 0.3305, 0.25, 0.5644], ["O", "4c", 0.4736, 0.25, 0.0206], ["O", "8d", 0.004, 0.5129, 0.7972], ["O", "8d", 0.2069, 0.0086, 0.3717]], "relaxed_in": "PBE", "starting_structure": "a measured one from the Crystallography Open Database", "before_relaxation": {"space_group": "Pnma", "cell": {"a": 13.563, "b": 5.991, "c": 8.56}, "sites": [["K", "4c", 0.1296, 0.25, 0.0043], ["Y", "4c", 0.409, 0.25, 0.7878], ["Te", "4c", 0.197, 0.25, 0.5042], ["Te", "4c", 0.4202, 0.25, 0.2213], ["O", "4c", 0.3311, 0.25, 0.5528], ["O", "4c", 0.4783, 0.25, 0.0248], ["O", "8d", 0.0104, 0.5127, 0.8066], ["O", "8d", 0.2007, 0.0116, 0.3676]]}}, "values": {"volume_Å3_per_atom": 18.75, "density_g_per_cm3": 4.24, "formation_energy_eV_per_atom": -1.889, "band_gap_eV": 3.21, "least_direct_gap_eV": 3.21, "magnetic_order": "none"}, "measured": ["Measured at 298 K: a = 13.563 Å, b = 5.991 Å and c = 8.560 Å (Kim et al., Inorganic Chemistry, 2014; COD 4341954). The relaxed volume is 7.8% larger. In the measured cell, the relaxed fractional coordinates put every atom within 0.15 Å of its measured place."], "notes_on_the_results": {"notes": ["Relaxed KY(TeO₃)₂: space group Pnma, 40 atoms in the primitive cell, 18.75 Å³ per atom, 4.24 g/cm³", "Neighbours: K has 8 O at 2.87 to 3.17 Å. Y has 6 O at 2.26 to 2.29 Å [YO₆ octahedron, angles 87 to 93°]. Te1 and Te2 have 3 O at 1.88 to 1.89 Å [TeO₃ trigonal pyramid]. O1 and O3 have 1 Te at 1.89 Å, 1 Y at 2.27 to 2.28 Å and 2 K at 2.87 to 3.17 Å. O2 has 1 Te at 1.88 Å and 1 Y at 2.26 Å. O4 has 1 Te at 1.89 Å, 1 Y at 2.29 Å and 1 K at 3.06 Å. The shortest K–Y distance is 3.97 Å.", "Formation energy: −1.889 eV per atom, from bcc K (space group Im-3m), hcp Y (space group P6_3/mmc), trigonal Te (space group P3_121) and O₂ molecules.", "Magnetism: no moments survive from a start with parallel spins.", "Band gap (PBE): 3.21 eV, direct, at Γ."]}, "run_times": {"this_calculation": ["The learned potential PET-MAD, first guess at the structure, which DFT may not use (40 atoms): 13 s on 4 vCPUs (AMD EPYC).", "VASP, PBE single point, 2 runs (40 atoms): 3.4 min (36 k-points) and 4.8 min (8 k-points, spin-polarised, light settings) on 32 vCPUs (AMD EPYC).", "The learned potential PET-OMat, finite-difference Hessian to precondition DFT's relaxation (40 atoms): 11 s on 4 vCPUs (Intel Xeon).", "VASP, PBE relaxation (40 atoms, 8 k-points, 9 steps): 19 min on 32 vCPUs (Intel Xeon).", "VASP, PBE single point with band energies (40 atoms, 12 k-points, bands at 87 k-points): 15 min on 32 vCPUs (AMD EPYC).", "Together these used 22 vCPU-hours."]}}